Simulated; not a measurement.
{"formula": "KZn4(BO3)3", "space_group": "P2/c", "property": "the gap in a hybrid made for molecules, with unscreened exchange at long range", "method": {"name": "a long-range corrected hybrid, starting from the crystal as relaxed in r²SCAN", "program": "dft", "settings": {"hybrid": "LC-wPBE"}, "run_in": "LC-ωPBE", "as_run": ["The DFT code calculated the crystal as relaxed in r²SCAN, with no atom moved, in LC-ωPBE, which has no exact exchange at short range and 100% at long range, on PBE."], "in_general": "CAM-B3LYP (Yanai et al., 2004) and LC-ωPBE (Vydrov and Scuseria, 2006) lack a crystal's screening. Spin–orbit coupling and zero-point motion are left out. Allowing for those, in our tests CAM-B3LYP's gaps were 1 to 3 eV too wide in semiconductors and main-group oxides, and LC-ωPBE's 4 to 5, reaching 5 and 7 with partly filled d shells. CAM-B3LYP was within about 1 eV in alkali halides and alkaline-earth fluorides. The DFT code gives the levels and the moments. Our own scripts find the band edges, taking levels between the k-mesh's points from a like hybrid of shorter range."}, "notes": ["The DFT code calculated the crystal as relaxed in r²SCAN, with no atom moved, in LC-ωPBE, which has no exact exchange at short range and 100% at long range, on PBE."], "values": {"band_gap_by_LC-ωPBE_in_eV": 10.4}, "structure": {"cell": {"a": 6.891, "b": 4.99, "c": 12.508, "beta": 92.81}, "sites": [["K", "2e", 0, 0.2012, 0.25], ["Zn", "4g", 0.208, 0.337, 0.5601], ["Zn", "4g", 0.4881, 0.1515, 0.1231], ["B", "2f", 0.5, 0.6557, 0.25], ["B", "4g", 0.1868, 0.1507, 0.9502], ["O", "2f", 0.5, 0.3793, 0.25], ["O", "4g", 0.039, 0.2497, 0.8882], ["O", "4g", 0.2576, 0.1091, 0.4337], ["O", "4g", 0.2742, 0.2943, 0.0347], ["O", "4g", 0.4072, 0.2066, 0.6674]], "relaxed_in": "r²SCAN", "starting_structure": "a measured one from the Crystallography Open Database"}, "notes_on_the_results": {"notes": ["Band gap (LC-ωPBE): 10.40 eV, indirect, from the zone-boundary point k = (0.5, 0.5, −0.5) to Γ. The least direct gap is 10.41 eV, at Γ. r²SCAN's own gap is 3.43 eV, and its least direct gap is 3.45 eV. Here k is in the reciprocal axes of the conventional cell."]}, "run_times": {"this_calculation": ["LC-ωPBE single point (34 atoms, 18 k-points): 95 s on 16 vCPUs (AMD EPYC).", "The DFT code, double-range-separated hybrid single point with band energies (34 atoms, 18 k-points, bands at 6 k-points): 2.6 min on 16 vCPUs (AMD EPYC).", "Together these used 66 vCPU-minutes."]}}